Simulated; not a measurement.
{"formula": "K3Na3SnBr8", "space_group": "R-3m", "property": "spin–orbit splittings at the band edges", "method": {"name": "r²SCAN with spin–orbit coupling", "program": "dft", "known_error": "In our tests on 11 semiconductors with no atom heavier than tellurium, r²SCAN's split-off energies were typically 5% under the measured ones (in Carrier and Wei, arXiv:cond-mat/0403409), while its gaps are usually too narrow, and its spin splittings have had only one test against measurement (Sakano et al., arXiv:1205.3005)."}, "notes": ["The bands, and so the gap, were made self-consistent with spin–orbit coupling, with no atom moved.", "The crystal has an inversion, which with time reversal keeps every level twofold, so no band's spins are split.", "Coordinates of k are in the reciprocal axes of the conventional cell.", "The remaining notes are on the crystal's structure and ground state.", "The gap of a halide in r²SCAN+rVV10 is typically 25 to 35% too narrow, by our tests."], "structure": {"cell": {"a": 8.624, "c": 22.29}, "sites": [["K", "9d", 0.5, 0, 0.5], ["Na", "9e", 0.5, 0, 0], ["Sn", "3a", 0, 0, 0], ["Br", "6c", 0, 0, 0.2592], ["Br", "18h", 0.167, 0.833, 0.074]], "relaxed_in": "r²SCAN+rVV10", "starting_structure": "a calculated one from the Alexandria database"}, "values": {"r²SCAN_gap_without_the_coupling_eV": 3.37, "r²SCAN_gap_with_the_coupling_eV": 3.31, "valence_top_at": "near k = (0.23, 0.37, 1.04)", "conduction_bottom_at": "zone-boundary point k = (0, 0, 1.5)", "valence_spin_splitting_meV": 0, "valence_spin_splitting_coefficient_α_eV_Å": 0, "conduction_spin_splitting_meV": 0, "conduction_spin_splitting_coefficient_α_eV_Å": 0}, "ground_state": {"method": "r²SCAN+rVV10", "program": "dft", "energy_above_hull_meV_per_atom": 22, "magnetic_order": "none"}, "notes_on_the_results": {"notes": ["Without the coupling, neither edge is a threefold level that lies clear of the other bands, so no split-off energy is given."]}, "run_times": {"this_property": ["r²SCAN single point, 2 runs (15 atoms): 12 s (25 k-points) and 24 s (108 k-points) on 4 vCPUs (Intel Xeon).", "r²SCAN single point with band energies, 2 runs (15 atoms, 25 k-points): 8 s (bands at 36 k-points) and 25 s (bands at 41 k-points) on 16 vCPUs (Intel Xeon).", "r²SCAN single point with band energies (15 atoms, 25 k-points, bands at 24 k-points): 30 s on 4 vCPUs (Intel Xeon).", "r²SCAN+SOC single point with band energies (15 atoms, 25 k-points, with a search for the band edges over many further k-points): 18 s on 16 vCPUs (Intel Xeon).", "Together these used 18 vCPU-minutes."]}}